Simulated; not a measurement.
{"material": "A free film of tetragonal (P4₂/nmc) ZrO2 with (001) faces, 6 layers of cations thick, at its crystal's own lattice, with 1 × (O replaced by 2 F) on each face of the cell", "series": ["A free film of tetragonal (P4₂/nmc) ZrO2 with (001) faces, 6 layers of cations thick, at its crystal's own lattice, with both faces ended alike. What changes is the ending.", "A free film of a compound in the phase tetragonal (P4₂/nmc) with (001) faces, 6 layers of cations thick, at its crystal's own lattice, with 1 × (O replaced by 2 F) on each face of the cell. What changes is the compound.", "A free film of ZrO2 with faces that come from the fluorite cube's {100}, 6 layers of cations thick, at its crystal's own lattice, with 1 × (O replaced by 2 F) on each face of the cell. What changes is the phase and its face.", "A free film of tetragonal (P4₂/nmc) ZrO2 with (001) faces, 6 layers of cations thick, at its crystal's own lattice, with n × (O replaced by 2 F) on each face of the cell. What changes is the number n."], "method": "Plane-wave PAW DFT in VASP 6.6.1, with static nuclei and a 600 eV cutoff, on a neutral periodic film of Zr12O22F4 with 14 Å of vacuum and a dipole correction. It was cut from the crystal's r²SCAN+rVV10 structure (indexed on a cell of 3.595, 3.595 and 5.204 Å at 90.0°, 90.0° and 90.0°), with a face of 5.084 × 5.084 Å at 90.0°. Energies are on a 2×2 k-mesh that is shifted off Γ. Levels are on a 2×2 one with Γ, which can miss a band's edge, and so are HSE06's energies, as differences from r²SCAN+rVV10's. One-shot HSE06 is HSE06's energy and levels on r²SCAN+rVV10's orbitals, without self-consistency. There is no vibrational energy, substrate or electrode. The learned potential PET-MAD, with an electrostatic term of ours, relaxed 429 arrangements of a face on 1 cut of the crystal, with the inside held, and then 51 whole films. It also relaxed 1 start made from the forms that like films take at another thickness or strain, in a smaller cell or in a like compound. This film comes from such a start. With steps from PET-MAD, r²SCAN+rVV10 relaxed 8 structures, and this is the lowest. The others ended +0.13, +0.20, +0.20, +0.30, +0.34, +0.35 and +0.35 eV from it. One that only DFT keeps may have little or no barrier against leaving its phase. No larger cell was searched, and no other phase unless this film or a like one fell into it. Every atom was free, with no symmetry. The other functionals' values are single points on that structure and on its crystal's. By our own marks, a film keeps its phase if at most a twentieth of its middle layers' bonds break, as few are new, and as vectors they lie within 0.3 Å of the crystal's on average, and keep 40% of the differences between their lengths. A bond that moves by over 1.2 Å counts as broken.", "known_errors": ["We have no measured energy for this sort of ending.", "The crystals' ionisation energies in HSE06, one-shot or self-consistent, against 9 from photoemission on oxides and GaN: 7% off on average (our mark is 10%), and 3 are too large in size; the changes between them are 71% off (mark 50%), and 24 of 27 go the right way. This missed our marks.", "A search with twice the effort, from another seed, found a lower form, by over 0.02 J/m², in 3 of 34 films with an ending or moved ions that keep their phase. The largest gain was 0.09 J/m², or 8% of their mean surface energy.", "The records give the forms so found, but a film with no such start may have missed as much.", "In PBEsol, Quantum ESPRESSO's energies for each area differ from VASP's by 1.1% on average, in 82 of our bare films.", "On average over the 319 of our bare ZrO2 films that had both, one-shot HSE06 differs from self-consistent HSE06 by 0.2% in the energy for each area, +0.05 eV (+0.6%) in the ionisation energy and +0.12 eV (+2.4%) in the gap."], "doubts": ["Some of these results are doubtful; see the notes after them."], "thickness_at_the_crystal's_density_nm": 1.56, "r²SCAN+rVV10_phase": "Of the 48 bonds that its middle has as cut, it has broken 6, and it has made 0 new. As vectors they lie 0.54 Å from the crystal's, and have 150% of the differences between their lengths. The coordination there is 6.6. So it has left its phase, as it was cut. Of the compound's crystals that we calculated, each turned and strained to fit, the nearest to its middle is monoclinic (P2₁/c), with the atoms a root-mean-square 0.19 Å off, and the next is non-polar orthorhombic (Pbcn), at 0.29 Å. That is no close fit.", "energies": {"about": "The film's energy over that of its crystal and the gases, for the area of its two faces, so it's their mean. The cell takes up 4 HF and gives off 2 H2O, as free molecules at 0 K.", "excess_energy_J_per_m2": {"r²SCAN+rVV10": -0.064, "r²SCAN": -0.307, "PBEsol": -0.258, "LDA": -0.19, "one-shot HSE06": -0.396, "HSE06": -0.394}, "the_compound's_usual_phase": "monoclinic (P2₁/c)", "the_film's_energy_over_that_phase's_crystal_and_the_gases_meV_per_cation": {"r²SCAN+rVV10": 43.6, "r²SCAN": -2.7, "PBEsol": 9.3, "LDA": 3.7, "one-shot HSE06": -9.8, "HSE06": -10.5}, "its_own_crystal's_part_of_that_meV_per_cation": {"r²SCAN+rVV10": 60.9, "r²SCAN": 79.8, "PBEsol": 78.7, "LDA": 54.7, "one-shot HSE06": 96.6, "HSE06": 95.3}, "coverage": "3.87 × (O replaced by 2 F) per nm²", "energy_of_the_change_from_the_bare_film_eV": {"for": "each (O replaced by 2 F)", "r²SCAN+rVV10": -2.764, "r²SCAN": -2.728, "PBEsol": -2.6, "LDA": -2.99, "one-shot HSE06": -2.686, "HSE06": -2.689, "methods_agree_on_the_sign": "yes"}}, "r²SCAN+rVV10_stress": {"about": "The film's stress beyond its crystal's, as the mean of its two faces. It's positive where a face would shrink, and x is along the cell's first axis.", "excess_stress_N_per_m": {"xx": -5.4, "yy": -4.72, "xy": -1.18}}, "levels_eV": {"the_top's_vacuum_over_the_bottom's": {"r²SCAN+rVV10": 0.0, "r²SCAN": 0.0, "PBEsol": 0.0, "LDA": 0.0, "HSE06": 0.0}, "about_the_edges": "Against the vacuum beside each face. The film's own edges are its last filled and first empty levels, wherever in the film they lie.", "the_film's_own_edges": {"r²SCAN+rVV10": {"top": {"ionisation_energy": 8.21, "electron_affinity": 3.75}, "bottom": {"ionisation_energy": 8.21, "electron_affinity": 3.75}, "gap": 4.46}, "one-shot HSE06": {"top": {"ionisation_energy": 9.01, "electron_affinity": 3.29}, "bottom": {"ionisation_energy": 9.01, "electron_affinity": 3.29}, "gap": 5.72}, "HSE06": {"top": {"ionisation_energy": 9.01, "electron_affinity": 3.41}, "bottom": {"ionisation_energy": 9.01, "electron_affinity": 3.41}, "gap": 5.6}}}, "r²SCAN+rVV10_structure": {"about": "Coordinations are Hoppe's effective ones, with their weighted bond lengths. An anion's charge is Bader's, with its hydrogens'. A face's anions are those down to 1.2 Å under its outer layer of cations.", "space_group_within_0.05_A": "P-1", "its_cut_leaves_two_like_faces": true, "the_crystal": {"coordination": 6.7, "bond_A": 2.156, "bader_charge_e": 2.69, "anions": ["8 O on 4 cations at 2.23 Å, -1.34 e"]}, "layers_of_cations_from_the_top": {"coordination": [6.0, 6.5, 6.6, 6.6, 6.5, 6.0], "bond_A": [2.083, 2.124, 2.126, 2.126, 2.124, 2.083], "bader_charge_e": [2.68, 2.67, 2.67, 2.67, 2.67, 2.68]}, "spacings_between_them_A": [2.682, 2.681, 2.682, 2.681, 2.682], "their_changes_from_the_crystal's_percent": [3.1, 3.1, 3.1, 3.1, 3.1], "each_face's_anions_and_any_foreign_ones_inside": {"top": ["2 F on 2 cations at 2.12 Å, -0.76 e", "1 O on 2 cations at 1.94 Å, -1.17 e", "1 O on 3 cations at 2.10 Å, -1.33 e"], "bottom": ["2 F on 2 cations at 2.12 Å, -0.76 e", "1 O on 2 cations at 1.94 Å, -1.17 e", "1 O on 3 cations at 2.10 Å, -1.33 e"]}, "cell_A": [[5.084, 0.0, 0.0], [0.0, 5.084, 0.0], [0.0, 0.0, 30.0]], "fractional_positions": {"F": "0.7572 0.5585 0.7663; 0.8097 0.0689 0.7481; 0.1896 0.4313 0.2519; 0.2422 0.9416 0.2337", "O": "0.2632 0.4946 0.7577; 0.3133 0.0094 0.7056; 0.7599 0.6256 0.6822; 0.2548 0.5429 0.6719; 0.7107 0.1547 0.6583; 0.2014 0.0927 0.6127; 0.7448 0.7124 0.5942; 0.2519 0.6236 0.5836; 0.7974 0.2394 0.5673; 0.2990 0.1764 0.5226; 0.7533 0.7941 0.5052; 0.2461 0.7061 0.4948; 0.7004 0.3238 0.4774; 0.2020 0.2607 0.4327; 0.7475 0.8766 0.4164; 0.2546 0.7878 0.4058; 0.7980 0.4075 0.3873; 0.2887 0.3454 0.3417; 0.7445 0.9573 0.3281; 0.2394 0.8746 0.3178; 0.6860 0.4908 0.2944; 0.7362 0.0057 0.2423", "Zr": "0.0445 0.7459 0.7274; 0.5345 0.3367 0.7195; 0.4672 0.8534 0.6412; 0.9589 0.4063 0.6269; 0.0408 0.9273 0.5514; 0.5395 0.4896 0.5380; 0.4599 0.0106 0.4620; 0.9586 0.5728 0.4486; 0.0405 0.0939 0.3731; 0.5321 0.6468 0.3588; 0.4648 0.1635 0.2805; 0.9548 0.7543 0.2726"}}, "notes_on_the_results": {"doubts": ["This film has left the phase that it was cut from, so its values are those of the lowest form that was found, and its energy for each area isn't that phase's surface energy. ", "The bare film that its change counts from is only metastable, 0.03 J/m² over one that has left the phase, in r²SCAN+rVV10."]}, "run_times": ["a crystal's r²SCAN+rVV10 relaxation in VASP, with steps from PET-MAD, 10 runs (12 to 24 atoms): 274 to 1,537 s each on 16 vCPUs (AMD EPYC, Intel Xeon).", "a search of the faces with the learned potential PET-MAD, 5 runs (36 to 38 atoms): 118 to 293 s each on 16 vCPUs (AMD EPYC, Intel Xeon).", "a film's r²SCAN+rVV10 relaxation in VASP, with steps from PET-MAD, 11 runs (36 to 38 atoms): 565 to 2,145 s each on 16 vCPUs (AMD EPYC, Intel Xeon).", "relaxations with the learned potential PET-MAD, 4 runs (36 to 38 atoms): 30 to 38 s each on 8 vCPUs (AMD EPYC, Intel Xeon).", "a film's single points in VASP, in r²SCAN+rVV10, r²SCAN, PBEsol and the LDA, with Bader's charges by critic2, 2 runs (36 to 38 atoms): 611 to 641 s each on 16 vCPUs (AMD EPYC, Intel Xeon).", "a film's one-shot HSE06 single point in VASP, after one in r²SCAN+rVV10, 2 runs (36 to 38 atoms): 387 to 607 s each on 16 vCPUs (Intel Xeon).", "a film's HSE06 single point in VASP, after one in r²SCAN+rVV10, 2 runs (36 to 38 atoms): 2,066 to 2,101 s each on 32 vCPUs (AMD EPYC, Intel Xeon).", "a crystal's single points in VASP, in r²SCAN+rVV10, r²SCAN, PBEsol and the LDA, with Bader's charges by critic2 (12 atoms): 151 s on 8 vCPUs (AMD EPYC).", "a crystal's one-shot HSE06 single point in VASP, after one in r²SCAN+rVV10, 3 runs (12 atoms): 97 to 197 s each on 8 vCPUs (AMD EPYC).", "a crystal's HSE06 single point in VASP, after one in r²SCAN+rVV10 (12 atoms): 714 s on 16 vCPUs (AMD EPYC).", "a crystal's single points in VASP, in r²SCAN+rVV10, r²SCAN, PBEsol and the LDA, with Bader's charges by critic2, 2 runs (12 atoms): 155 to 179 s each on 16 vCPUs (AMD EPYC).", "a crystal's HSE06 single point in VASP, after one in r²SCAN+rVV10, 2 runs (12 atoms): 952 to 1,148 s each on 32 vCPUs (AMD EPYC).", "a crystal's r²SCAN+rVV10 relaxation in VASP, with steps from PET-MAD, 2 runs (12 atoms): 330 to 446 s each on 8 vCPUs (Intel Xeon).", "a molecule's r²SCAN+rVV10 relaxation in VASP, and its single points in the other functionals, 2 runs (2 to 3 atoms): 457 to 496 s each on 16 vCPUs (AMD EPYC)."]}